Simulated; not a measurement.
{"formula": "NdCo9Si4", "space_group": "I4/mcm", "property": "electric field gradients and quadrupole couplings", "method": {"name": "r²SCAN", "program": "our DFT code", "known_error": "In our tests on 74 crystals, none a known magnet or with a U, 83 quadrupole couplings lay typically 10% from the measured ones, but small ones can be far off, and in four salts with nearly degenerate d orbitals Fe's Mössbauer splittings were mostly 1.6 to 3 times too large."}, "notes": ["The gradients are for atoms at rest. Vzz is the tensor's principal value of largest size. A coupling is the size of eQVzz/h, for the isotope's tabulated quadrupole moment Q (Stone, IAEA, INDC(NDS)-0833, 2021). A site's number counts its element's sites in the structure's order.", "The gradients are those of the magnetic state, whose order, uneven filling of the orbitals or slight distortion can give a site a gradient or an asymmetry that the structure's symmetry forbids. Where it makes a site's atoms differ, the largest is given. An NQR line leaves out the hyperfine field of that order, which would split it.", "In our tests on five metals of lanthanides with 4f in the core, each relaxed in both codes, our DFT code's and VASP's gradients at atoms other than the lanthanide and Pt differed by up to a quarter, and small ones and their asymmetries by more.", "Any hyperfine field from the 4f moments of Nd is left out.", "The remaining notes are on the crystal's structure and ground state.", "Nd is calculated as trivalent, with its 4f electrons held in the core, so their moment and levels are left out. Its PAW file is pslibrary's, regenerated with an added f projector that was set by agreement with VASP.", "r²SCAN can give a metal moments that are too large, or that the real one lacks, and can choose the wrong order."], "caution": "Some of these results are doubtful; see the notes after them.", "values": {"sites": {"Nd": {"Vzz_1e21_V_per_m2": null}, "Co1": {"Vzz_1e21_V_per_m2": -4.85, "asymmetry": 0.0, "Vzz_axis": "at right angles to c", "isotope": "59Co", "quadrupole_coupling_size_MHz": 49.3, "highest_NQR_line_MHz": 10.6}, "Co2": {"Vzz_1e21_V_per_m2": -2.89, "asymmetry": 0.5, "Vzz_axis": "at right angles to c", "isotope": "59Co", "quadrupole_coupling_size_MHz": 29.4, "highest_NQR_line_MHz": 6.13}, "Co3": {"Vzz_1e21_V_per_m2": 5.12, "asymmetry": 0.09, "Vzz_axis": "at 67° to its shortest bond (to Si)", "isotope": "59Co", "quadrupole_coupling_size_MHz": 52.0, "highest_NQR_line_MHz": 11.1}, "Si": {"Vzz_1e21_V_per_m2": -1.91, "asymmetry": 0.53}}}, "structure": {"cell": {"a": 7.693, "c": 11.574}, "sites": [["Nd", "4a", 0, 0, 0.25], ["Co", "4d", 0, 0.5, 0], ["Co", "16k", 0.068, 0.1967, 0], ["Co", "16l", 0.1281, 0.6281, 0.3199], ["Si", "16l", 0.1675, 0.6675, 0.1242]], "relaxed_in": "r²SCAN", "starting_structure": "a calculated one from the Materials Project"}, "ground_state": {"method": "r²SCAN", "program": "our DFT code", "energy_above_hull_meV_per_atom": 0, "magnetic_order_without_4f_moments": "ferromagnetic"}, "notes_on_the_results": {"notes": ["In 10²¹ V/m², Vzz comes out as +4.06 (asymmetry 0.00) at Nd. That isn't given as a value, since the 4f electrons are frozen as a round shell, which leaves out their own gradient.", "By Löwdin's projections, Co1's d orbitals hold 7.91 electrons, and dxy + dx²−y² − (dxz + dyz)/2 − dz² is −0.27, with z along the axis of Vzz; Co2's d orbitals hold 7.80 electrons, and dxy + dx²−y² − (dxz + dyz)/2 − dz² is −0.02, with z along the axis of Vzz; Co3's d orbitals hold 7.96 electrons, and dxy + dx²−y² − (dxz + dyz)/2 − dz² is +0.11, with z along the axis of Vzz. These counts move charge from anions to cations, so they compare only between sites with like neighbours, and to about 0.03 electron. A positive imbalance makes Vzz more positive, but uneven p orbitals, which aren't counted, often outweigh it.", "At Si, a coarser mesh of k-points may change the gradient by up to a quarter, or by 0.04 × 10²¹ V/m² where it is small."]}, "run_times": {"this_property": ["Our DFT code, r²SCAN single point with electric field gradients, 2 runs (28 atoms, spin-polarised): 49 s (144 k-points) and 66 s (7×7×7 k-mesh) on 16 vCPUs (AMD EPYC).", "Our DFT code, r²SCAN single point (28 atoms, 400 k-points, spin-polarised): 1.9 min on 16 vCPUs (AMD EPYC).", "Together these used 61 vCPU-minutes."]}}